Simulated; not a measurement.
{"title": "Br₂ breaking the Si–Si chain bond of (*Si)(*SiH)SiBr₂, on Si(110), with one H on each top Si atom (after 1 HBr)", "sort": "cleavage of a chain bond", "process": "chemical etching, by neutral molecules or atoms in a vacuum, with no ions, light or solvent", "equation": "(*Si)(*SiH)SiBr₂ + Br₂(g) → (*Si)SiBr₃ + *SiHBr", "notation": "A star marks an atom that is bound to the rest of the solid, a dot a dangling bond, and (g) one molecule or atom in the gas.", "surface": "Si(110), with one H on each top Si atom. On the reacting Si atom, Br took the place of H. The surface had already been through (*Si)(*SiH)₂SiBr + HBr(g) → (*Si)(*SiH)SiBr₂ + *SiH₂. Each earlier step gave the lowest such product that a search found, whatever its barrier.", "molecules": ["Br₂, bromine"], "series": [{"series": "A molecule breaks one of a surface atom's bonds (the proton's relay: none; the surface: Si(110), with one H on each top Si atom; the site: 1; the bond: to *SiH (a chain bond); the atom's end groups: Br₂; the atom's bonds to the solid: 2; the earlier steps: 1 × HBr)", "what_changes": "the etchant", "here": "Br₂"}, {"series": "A molecule breaks one of a surface atom's bonds (the etchant: Br₂; the proton's relay: none; the surface: Si(110), with one H on each top Si atom; the site: 1; the atom's end groups: Br₂; the atom's bonds to the solid: 2; the earlier steps: 1 × HBr; the kind of bond: one to the solid)", "what_changes": "the bond", "here": "to *SiH (a chain bond)"}, {"series": "A molecule breaks one of a surface atom's bonds (the etchant: Br₂; the proton's relay: none; the atom's end groups: Br₂; the atom's bonds to the solid: 2; the earlier steps: 1 × HBr; the kind of bond: one to the solid)", "what_changes": "the surface and its site, and where an atom has unlike bonds the one that breaks", "here": "Si(110), with one H on each top Si atom; site 1; (*Si)(*SiH)SiBr₂; bond to *SiH (a chain bond)"}, {"series": "A molecule breaks one of a surface atom's bonds (the etchant: Br₂; the proton's relay: none; the surface: Si(110), with one H on each top Si atom; the site: 1; the atom's end groups at first: Br; the kind of bond: one to the solid; the earlier steps' gas: HBr)", "what_changes": "the number of earlier steps on that atom, and where an atom has unlike bonds the one that breaks", "here": "1, (*Si)(*SiH)SiBr₂, bond to *SiH (a chain bond)"}, {"series": "A molecule breaks one of a surface atom's bonds (the etchant: X₂; the proton's relay: none; the surface: Si(110), with one H on each top Si atom; the site: 1; the bond: to *SiH (a chain bond); the atom's end groups: X₂; the atom's bonds to the solid: 2; the earlier steps: 1 × HX)", "what_changes": "the halogen X", "here": "Br"}], "method": {"slab": "The slab was cut from the bulk crystal, with 5 atomic layers and an H-capped back. The lowest layer and its H are held. For this record DFT relaxed all but the 24 held atoms of the slab's 86 (Si₆₀H₂₄Br₂), in a periodic cell of 11.53 by 10.87 Å at 90° (1.25 nm²) that is 25 Å high. The cell's sides and the held atoms' places were set beforehand, with our DFT code, another plane-wave PAW code.", "dft": "Plane-wave PAW DFT in VASP 6.6.1, with a cutoff of 500 eV, a 2×2 mesh of k-points shifted from Γ by 0.5 and 0.5 of a step, Gaussian smearing of 0.01 eV and a dipole correction. Each gas is one molecule in a box, at the same cutoff. The PAW datasets are VASP's Br_GW, H_GW and Si, whose projectors are applied in real space on slabs. Structures were converged on r²SCAN+rVV10's own forces, to 0.03 eV/Å unless a doubt says otherwise, by our optimiser, in which a learned potential only chooses the next point. Each energy is then a single point from a fresh start, with its total moment held at a whole number. Where a closed shell on a slab had orbitals that polarise easily, or a narrow gap, a start with opposed moments was tried too, and a triplet if that won, if the gap was narrow or, in r²SCAN+rVV10, if one atom had filled and empty levels close together. A molecule with a small gap was tried at other total moments. Other methods began from r²SCAN+rVV10's moments, and on a slab kept an open shell's total. The lowest state is given, and that search can miss a lower one. The values in HSE06-D3(BJ), rev-vdW-DF2 and RPBE are such single points on r²SCAN+rVV10's structures, and not those methods' own minima or saddles. RPBE has no dispersion term, so can put a state that dispersion binds, as it does a large adsorbed molecule, far too high. Short launches in RPBE start each run, seed its spins, and print the charges of r²SCAN+rVV10's orbitals, which they then hold still. Their energies and forces, of which VASP can warn, aren't used. HSE06's exact exchange is on VASP's coarser grid (PRECFOCK = Fast), which by an estimate puts about 1% of such cases off by 0.02 to 0.05 eV, or over 10% of a small value.", "search": "Paths were searched with the potential PET-MAD (PET-MAD-S 1.6, learned from r²SCAN without spin), with D3(BJ) added. From 1 choice of reacting atoms it relaxed 80 poses with the bonds half made, tried to climb from 16 of them to saddles, and drove the bonds from 26 other starts, and found 0 paths. A path, or another reaction altogether, may exist. Beside those counts, a second search from 40 new starts, with another learned potential, offered DFT no further path. Paths that begin after some other reaction were refused. That was so for 14 of the first search's tries, so another reaction may come first. Products with no other broken bond were also sought from every side of the bond. A further try sought open lines along which to lead the etchant to the bond, but none looked promising in PET-MAD, so DFT followed none.", "zero_point_terms": "They are harmonic, from the vibrations of 11 atoms at and around the reacting bonds, with all the others held. DFT's are from central differences of 0.03 Å, which soften the turning of an X–H, so that a free H₂'s or HF's reads up to about 200i cm⁻¹. "}, "known_errors": ["Where 17 saddles from the same search were set against experiments, mostly for small molecules on silicon and metals, r²SCAN+rVV10's energy from the gas was off by 0.38 eV on average (70% of their mean size), and too low in 16. Against seven measured activation energies of eliminations from silanes, halodisilanes and germanes in the gas, r²SCAN+rVV10 with zero-point terms was off by 0.18 eV on average (8%), and missed our mark on the changes between like reactions (0.28 eV off, or about 100% of their mean size). On those molecules ωB97M-V (7%) and CCSD(T) (5%) met our marks. The highest step of one atom's removal didn't predict the measured activation energies of eight whole etches of Si and SiO₂, and missed our mark. Three of those, all by halogens or their atoms, had a stage for which no path to a stable product was found, and the other five were off by 0.8 eV on average (about 80%). These checks, and any counts of repeated searches, are from calculations in our DFT code, another code. The quickest 26 of 28 steps that were searched afresh in both codes had the same sort of outcome, though in one a search found only a part of the path. Their r²SCAN+rVV10 barriers and other energies differed by a mean 0.018 eV (under 2%), and by at most 0.05 eV but for two reaction energies (0.13 and 0.28 eV), whose searches probably found different products. The other 2 weren't compared.", "In a random 44 steps with a whole barrier, a harder search from another seed moved that by a mean 0.04 eV (3%), and lowered no highest saddle by over 0.05 eV, but in two it found only a barrier 0.3 or 0.5 eV (5 or 48%) higher. Of eight with a partial or stray path, it lowered one by 1.05 eV (75% of those barriers' mean). Of 11 with no barrier, it gave a saddle in one. ", "Energies are electronic ones, extrapolated to no smearing, with no zero-point, thermal or entropy terms and no spin–orbit coupling. They hold for this slab and coverage, and the slab's size wasn't varied for this case.", "A surface that earlier steps prepared may not be in its lowest form. ", "An earlier step can leave the site far uphill, by up to 4 eV on diamond and SiC and about 1 eV on H-ended (110) faces of Si and Ge. The next step can relieve that strain, which may then be half or more of its reaction energy."], "doubts": ["In this step both of the molecule's halves form new bonds. A step in which one atom is taken and the rest escapes as a radical wasn't searched, and may be easier.", "Some of these results are doubtful; see the notes after them."], "reacting_bonds": {"mechanism_searched": "The reacting Si atom gains Br, and the Si atom from which it parts gains Br.", "where_the_product's_search_began": "directly", "bonds_to_form": ["Si49–Br87", "Si56–Br88"], "bonds_to_break": ["Br87–Br88", "Si49–Si56"]}, "outcome": "No path for this step was found, so the barrier is unknown. The search ended thus: “The search with the potential found no path.” The product is the lowest that a separate search with the potential found, relaxed by DFT. But a freer search for the etchant's first reaction there, which has a record of its own, did find a path on which this bond parts.", "values": [{"quantity": "barrier", "definition": "No path was found.", "eV": null}, {"quantity": "reaction energy", "definition": "The energy of the surface after the step less that of the reactants apart. It's negative where the step releases energy.", "eV": {"r²SCAN+rVV10": -0.19, "HSE06-D3(BJ)": -0.24, "rev-vdW-DF2": -0.15, "RPBE": 0.86}, "agreement": "The slab's 3 methods with dispersion agree on the sign, and span 0.09 eV, or 47% of r²SCAN+rVV10's value. RPBE, without dispersion, has the opposite sign to r²SCAN+rVV10.", "zero_point_term_to_add_eV": {"r²SCAN+rVV10": 0.02}}], "states": {"about": "All of these are r²SCAN+rVV10's, unless a key names another method. An atom's number is its place in the cell, and a bonded neighbour is any atom within about 1.3 times the sum of the covalent radii, which at a saddle can be a mere contact. Energies count from the surface before the step, with any arriving gas far away. Stiff vibrations are the harmonic ones above 1300 cm⁻¹, of the atoms around the reacting bonds alone. A slab's gap and edges are those of the whole thin slab at its k-points, surface states and underside included, so they aren't the material's own. Those points omit Γ, so they can overstate even the slab's gap, and serve only to compare states. Where a molecule has no bound empty level, its LUMO is a state of its box. The dipole is the whole cell's, and is positive where its positive end is on top. Bader's charges are left out where their basins were doubtful, and on a slab with covalent bonds between like atoms, where their signs can mislead. Hirshfeld's are on another scale, and are usually several times smaller. ", "in_order": [{"state": "the surface before the step", "is": "a minimum", "lengths_Å": {"Si49–Si56": 2.36}, "stiff_vibrations_per_cm": [2162, 2209], "bonded_neighbours_Å": {"Si49": "Br85 2.28, Br84 2.30, Si56 2.36, Si46 2.48", "Si56": "H79 1.49, Si53 2.36, Si49 2.36, Si38 2.38"}, "hirshfeld_charges_e": {"Si49": 0.16, "Si56": 0.07}, "gap_eV": {"r²SCAN+rVV10": 1.99, "HSE06-D3(BJ)": 2.43}, "band_edges_from_the_vacuum_eV": {"r²SCAN+rVV10": {"highest_filled": -5.57, "lowest_empty": -3.58}, "HSE06-D3(BJ)": {"highest_filled": -5.83, "lowest_empty": -3.4}}, "dipole_e_Å": -0.2}, {"state": "the arriving gas", "is": "a molecule of Br₂", "lengths_Å": {"Br87–Br88": 2.29}, "bonded_neighbours_Å": {"Br87": "Br88 2.29", "Br88": "Br87 2.29"}, "hirshfeld_charges_e": {"Br87": 0.0, "Br88": 0.0}, "homo_lumo_gap_eV": {"r²SCAN+rVV10": 2.64, "HSE06-D3(BJ)": 3.7}}, {"state": "the surface after the step", "is": "a minimum", "energy_eV": -0.19, "lengths_Å": {"Si49–Br87": 2.44, "Si56–Br88": 2.44, "Br87–Br88": 3.38, "Si49–Si56": 3.55}, "stiff_vibrations_per_cm": [2205, 2253], "bonded_neighbours_Å": {"Si49": "H86 1.81, Br85 2.23, Br84 2.24, Br87 2.44, Si46 2.53", "Si56": "H79 1.47, Si53 2.29, Si38 2.62, Br87 2.36, Br88 2.44", "Br87": "Si56 2.36, Si49 2.44", "Br88": "Si56 2.44"}, "hirshfeld_charges_e": {"Si49": 0.24, "Si56": 0.12, "Br87": 0.12, "Br88": -0.22}, "gap_eV": {"r²SCAN+rVV10": 1.35, "HSE06-D3(BJ)": 1.77}, "band_edges_from_the_vacuum_eV": {"r²SCAN+rVV10": {"highest_filled": -5.65, "lowest_empty": -4.3}, "HSE06-D3(BJ)": {"highest_filled": -5.91, "lowest_empty": -4.14}}, "dipole_e_Å": -0.41, "other_bonds_since_the_reactants": "Si56–Br87 formed"}]}, "structures": {"about": "Positions in Å of the reacting groups and the atoms that hold them, with the vacuum along +z. The minima and saddles are r²SCAN+rVV10's. The slab is periodic in its plane, so two bonded atoms may be printed a cell apart.", "the surface before the step": "Si38 3.87 6.75 12.98; Si46 5.71 2.67 13.21; Si49 5.33 3.76 15.40; Si53 1.78 4.16 14.84; Si56 3.74 5.46 14.97; H79 3.66 6.38 16.15; Br84 3.96 2.68 16.90; Br85 6.96 3.79 17.00; H86 6.52 5.02 14.53", "the surface after the step": "Si38 3.79 6.63 13.11; Si46 5.71 2.69 13.19; Si49 5.78 3.58 15.55; Si53 1.78 4.05 14.90; Si56 3.06 5.85 15.51; H79 2.67 7.26 15.55; Br84 4.14 2.71 16.81; Br85 7.42 3.17 17.02; H86 6.92 4.64 14.63; Br87 5.28 5.84 16.31; Br88 2.25 5.68 17.80"}, "notes_on_the_results": {"doubts": ["In the surface after the step Br87 bridges Si49 and Si56, which the equation doesn't show."]}, "run_times": ["search for the lowest product with the learned potential PET-MAD and D3(BJ), 2 runs (86 to 88 atoms): 214 to 404 s each on 16 vCPUs (AMD EPYC).", "relaxations with the learned potential PET-MAD and D3(BJ) (86 atoms): 161 s on 8 vCPUs (AMD EPYC).", "search for the step's paths with the learned potential PET-MAD and D3(BJ), 2 runs (88 atoms): 1,900 to 6,105 s each on 16 vCPUs (AMD EPYC, Intel Xeon).", "starts for a second search with the learned potential PET-MAD and D3(BJ), 2 runs (88 atoms): 241 to 316 s each on 8 vCPUs (AMD EPYC, Intel Xeon).", "searches for saddles and their ends with a learned potential, and not DFT, 2 runs (88 atoms): 100 to 165 s each on one shared H100.", "single points of a molecule or a capped cluster in HSE06-D3(BJ), ωB97M-V, r²SCAN+rVV10, in a triple-zeta basis, in PySCF, 2 runs (2 to 22 atoms): 13 to 233 s each on 8 vCPUs (AMD EPYC, Intel Xeon).", "search for open lines to the bond with the learned potential PET-MAD and D3(BJ) (88 atoms): 302 s on 16 vCPUs (Intel Xeon).", "search for an intact product with the learned potential PET-MAD and D3(BJ) (88 atoms): 565 s on 16 vCPUs (AMD EPYC)."]}